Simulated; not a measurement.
{"formula": "Pd3SnTe", "space_group": "Pmmn", "property": "band gap", "method": {"name": "HSE06, without phonons or spin–orbit coupling, but for the values that name the coupling", "program": "dft", "known_error": "In our tests HSE06 closed several narrow gaps, of up to 0.3 eV, and an optical one of 0.75 eV. A zero can also be false where the real crystal has a lower symmetry."}, "notes": ["The calculation keeps the crystal's symmetry, so it could miss a gap that needs orbitals or charges to order, or atoms to pair."], "structure": {"origin_choice": 2, "cell": {"a": 3.399, "b": 3.56, "c": 15.604}, "sites": [["Pd", "2a", 0.25, 0.25, 0.0476], ["Pd", "2a", 0.25, 0.25, 0.2252], ["Pd", "2a", 0.25, 0.25, 0.6792], ["Sn", "2a", 0.25, 0.25, 0.8673], ["Te", "2a", 0.25, 0.25, 0.3953]], "relaxed_in": "r²SCAN+rVV10", "starting_structure": "a calculated one from the Alexandria database"}, "values": {"band_gap_eV": 0.0, "band_gap_with_spin_orbit_eV": 0.0}, "ground_state": {"method": "r²SCAN+rVV10", "program": "dft", "energy_above_hull_meV_per_atom": 76, "band_gap_eV": 0.0, "band_gap_with_spin_orbit_eV": 0.0, "magnetic_order": "none"}, "notes_on_the_results": {"notes": ["When HSE06 is made self-consistent with spin–orbit coupling, there is still no gap.", "The remaining notes are on the crystal's structure and ground state.", "The crystal's relaxation began in space group P2_1/m with 10 atoms in the primitive cell, and ended within 0.03 Å of the higher symmetry of space group Pmmn."]}, "run_times": {"this_property": ["HSE06 single point with band energies (10 atoms, 98 k-points, bands at 12 k-points): 50 s on 16 vCPUs (Intel Xeon).", "HSE06 single point (10 atoms, 98 k-points): 38 s on 16 vCPUs (Intel Xeon).", "r²SCAN+SOC single point with band energies (10 atoms, 160 k-points, with a search for the band edges over many further k-points): 55 s on 16 vCPUs (Intel Xeon).", "HSE06+SOC single point with band energies (10 atoms, 98 k-points, bands at 5 k-points): 6.8 min on 32 vCPUs (Intel Xeon).", "r²SCAN single point (10 atoms, 50 k-points): 11 s on 4 vCPUs (Intel Xeon).", "r²SCAN single point (10 atoms, 448 k-points): 16 s on 16 vCPUs (Intel Xeon).", "r²SCAN single point with band energies (10 atoms, 252 k-points, bands at 336 k-points): 16 s on 16 vCPUs (Intel Xeon).", "Together these used 4.4 vCPU-hours."]}}